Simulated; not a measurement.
{"formula": "Ti3Se4", "space_group": "P6_3/m", "property": "core-level shift in X-ray photoemission", "of": {"line": "Se 3d", "reference": "2H-NbSe₂, in space group 194"}, "method": {"name": "r²SCAN without spin–orbit coupling, with a core electron lifted to the Fermi level on one atom in a supercell of 42 atoms, and the valence electrons relaxed (ΔSCF). Our own script subtracts the reference crystal's result", "program": "VASP 6.6.1", "known_error": "Our only tests on magnets were ten lines of Fe, Co, Ni, NiO, Co₃Sn₂S₂, CuBi₂O₄ and VN (to which r²SCAN gives moments), of which divalent Cu's lay 1.5 eV below the measured one, and the others from 0.7 below to 0.4 above, while in ionic oxides without moments most lines were about 1 eV too high."}, "notes": ["The sites of Se are numbered as the structure lists them, and a value without a site is the mean over its atoms.", "A positive shift is a higher binding energy than the reference's. The initial-state part is from the level's depth in the ground state, and the screening part is positive where the hole is screened less well than in the reference. Satellites, vibrations and surfaces are left out.", "The level's depth is from the crystal's own cell, and the screening part from two runs of the supercell with the same settings, with the hole and without. There the hole's atom is a species of its own, and the others may have softer PAW files.", "The reference was calculated at its measured structure.", "The remaining notes are on the crystal's structure and ground state.", "Without a U, r²SCAN can turn an insulating sulfide or selenide with moments into a metal, as r²SCAN did GaV₄S₈ in our tests, though most such metals had no gap in HSE06 either."], "caution": "The crystal's structure or ground state is in some doubt; see the notes after the results.", "structure": {"cell": {"a": 9.889, "c": 3.606}, "sites": [["Ti", "6h", 0.4881, 0.1278, 0.25], ["Se", "2c", "1/3", "2/3", 0.25], ["Se", "6h", 0.3506, 0.3018, 0.25]], "relaxed_in": "r²SCAN", "starting_structure": "a calculated one from the Materials Project"}, "values": {"binding_energy_from_the_fermi_level_eV": 54.16, "binding_energy_shift_eV": 1.06, "initial_state_part_eV": 0.84, "screening_part_eV": 0.22, "binding_energy_from_the_fermi_level_by_site_eV": {"Se1": 54.67, "Se2": 53.99}, "binding_energy_shift_by_site_eV": {"Se1": 1.57, "Se2": 0.89}, "initial_state_part_by_site_eV": {"Se1": 1.32, "Se2": 0.68}, "screening_part_by_site_eV": {"Se1": 0.25, "Se2": 0.21}, "counted_from": "the Fermi level", "reference_counted_from": "the Fermi level"}, "ground_state": {"method": "r²SCAN", "program": "our DFT code", "energy_above_hull_meV_per_atom": 0, "magnetic_order": "ferrimagnetic", "kind_of_order_is_decided_in_this_method": false}, "notes_on_the_results": {"notes": ["The spins were started in the crystal's ferrimagnetic order. The reference, 2H-NbSe₂, is calculated with no moments allowed, so any shift includes what the moments themselves do.", "The remaining notes are on the crystal's structure and ground state.", "Only some starts reach its moments, and DFT often gives such a metal moments that the real one lacks, so this one's may not be real.", "In its magnetic order, a distortion strains the crystal by up to 0.3% and shifts atoms by up to 0.02 Å, which is averaged out in the structure that is given."]}, "run_times": {"this_property": ["VASP, r²SCAN ground state with its core levels, 2 runs: 56 s (6 atoms, 784 k-points) and 16 min (14 atoms, 270 k-points, spin-polarised) on 16 vCPUs.", "VASP, r²SCAN ΔSCF core-level binding energy from a ground state and a core-hole run, 3 runs: from 11 min (54 atoms, 3×3×3 k-mesh) to 50 min (42 atoms, 32 k-points, spin-polarised) on 16 vCPUs, summing to 95 min.", "Together these used 30 vCPU-hours.", "Its runs, timed or not, include those on its reference."]}}